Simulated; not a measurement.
{"title": "Ir dissolved in TiSi", "series": ["Guests in TiSi, between the sites", "Guests in TiSi, on the Si site", "Guests in TiSi, on the Ti site", "Ir in silicides, between the sites", "Ir in silicides, on a metal's site", "Ir in silicides, on a non-metal's site"], "method": "Plane-wave PAW DFT in our DFT code, in a neutral periodic cell of the ideal crystal, of fixed size, at 0 K, with no zero-point energy or spin–orbit coupling. The learned potential PET-MAD-S 1.6 proposed starting structures, and gives none of the values. r²SCAN relaxed them with quicker settings: a 2×2×2 k-mesh, a smearing of 0.2 eV, coarser grids, larger cores for a host's late metals, and plane waves that fade out around 390 eV. r²SCAN's energies are single points at those structures, on a 6×6×5 mesh (interpolated from a coarser one) with that cutoff at 570 eV and a search for lower electronic and magnetic states, and are extrapolated from a smearing of 0.1 eV to none. PBEsol, RPBE and optB86b-vdW gave single points on the coarse mesh, with spin only where r²SCAN has moments and with those structures stretched to each one's own lattice, and take r²SCAN's correction for the mesh.", "definitions": "A solution energy is that of putting one guest atom in the crystal, and is positive where that costs energy. The guest comes from face-centred cubic Ir. A removed host atom goes to a reservoir at either of two limits. Each is where the host meets that pure element (hexagonal close-packed Ti; diamond-cubic Si) or, if that comes first, where the other element's vacancies cost nothing. Each method has its own limits, which are named as in r²SCAN. These are outer bounds, which ignore antisites, the host's other compounds and any that the guest would form. A relaxation volume is by how much the defect would swell the crystal at a fixed shape (which the bulk modulus also assumes), from the cell's pressure. The strain energy is roughly what that swelling would take off the solution energy, and hasn't been taken off. A route's highest saddle includes the making of any vacancy, and so is its activation energy in equilibrium, along its easiest direction. Routes and sites that aren't listed aren't compared, and may be lower.", "known_errors": "These solution energies haven't been checked against measurements. Interstitials' barriers in compounds haven't been checked against measurements. In compounds, activation energies were on average 51% off the measured ones, and 9 of 10 were too high. That misses our mark for the values. In tests, a final mesh 1.6 times as dense moved 9 solution energies by 0.03 eV on average (0.9% of their size, and 0.06 eV at most). Cells of twice the size moved 15 solution energies by 0.05 eV on average (1.4% of their size, and 0.19 eV at most). VASP in our DFT code's place moved 9 solution energies by 0.01 eV on average (0.3% of their size, and 0.03 eV at most).", "doubts": ["Some of these results are doubtful; see the notes after them."], "host": {"name": "TiSi", "structure": "FeB type", "space_group": "Pnma (62)", "r²SCAN lattice constants, Å": [6.507, 3.631, 4.99], "r²SCAN bulk modulus, GPa": 155, "supercell": "96 sites, at least 11.91 Å from their images", "formation energy, eV per atom": {"r²SCAN": -0.8, "PBEsol": -0.85, "RPBE": -0.74, "optB86b-vdW": -0.77}, "r²SCAN mean Bader charges, e": {"Ti": 1.26, "Si": -1.26}, "r²SCAN chemical potentials, in eV from the pure elements'": {"Ti-rich": {"Ti": 0.0, "Si": -1.61}, "Si-rich": {"Ti": -1.61, "Si": 0.0}}}, "sites": {"on the Ti site": {"solution energy, eV": {"against pure Ti": {"r²SCAN": 1.82, "PBEsol": 1.79, "RPBE": 1.68, "optB86b-vdW": 1.8}, "Ti-rich": {"r²SCAN": 1.82, "PBEsol": 1.79, "RPBE": 1.68, "optB86b-vdW": 1.8}, "Si-rich": {"r²SCAN": 0.21, "PBEsol": 0.08, "RPBE": 0.2, "optB86b-vdW": 0.25}}, "agreement": "r²SCAN, PBEsol, RPBE and optB86b-vdW put its value against pure Ti from 1.68 to 1.82 eV, a spread of 8% of r²SCAN's value.", "in r²SCAN": {"guest's nearest atoms' distances, Å": {"Si": [2.5, 2.5, 2.51, 2.56, 2.57, 2.69, 2.77], "Ti": [3.2, 3.21, 3.22, 3.24]}, "guest's Bader charge, e": -1.17, "guest's Bader volume, Å³": 21.0, "guest's moment, μB": 0.0, "relaxation volume, Å³": -2.5, "those distances in the perfect crystal, Å": {"Si": [2.56, 2.57, 2.57, 2.57, 2.57, 2.72, 2.76], "Ti": [3.19, 3.19, 3.23, 3.23, 3.23, 3.23]}, "guest's distance from the site, Å": 0.07, "largest move of a host atom, Å": 0.08, "strain energy of the fixed cell, eV": 0.0, "atoms around the guest (x y z from it, Å)": "Si -0.89 0.01 -2.33; Si 1.72 -1.81 0.11; Si 1.71 1.84 0.11; Si -1.43 -1.79 1.14; Si -1.42 1.82 1.13; Si 2.33 0.01 -1.34; Si -0.88 0.01 2.62; Ti 0.91 -1.83 -2.46; Ti 0.91 1.85 -2.46; Ti -2.36 -1.81 -1.25; Ti -2.36 1.83 -1.25; Ti 0.92 -1.81 2.54; Ti 0.92 1.84 2.54; Ti 3.18 0.01 1.27"}}, "on the Si site": {"solution energy, eV": {"against pure Si": {"r²SCAN": 0.69, "PBEsol": 1.06, "RPBE": 0.66, "optB86b-vdW": 0.81}, "Ti-rich": {"r²SCAN": -0.92, "PBEsol": -0.65, "RPBE": -0.82, "optB86b-vdW": -0.73}, "Si-rich": {"r²SCAN": 0.69, "PBEsol": 1.06, "RPBE": 0.66, "optB86b-vdW": 0.81}}, "agreement": "r²SCAN, PBEsol, RPBE and optB86b-vdW put its value against pure Si from 0.66 to 1.06 eV, a spread of 58% of r²SCAN's value.", "in r²SCAN": {"guest's nearest atoms' distances, Å": {"Si": [2.4, 2.4], "Ti": [2.53, 2.56, 2.56, 2.63, 2.63, 2.73, 2.8]}, "guest's Bader charge, e": -2.27, "guest's Bader volume, Å³": 23.7, "guest's moment, μB": 0.0, "relaxation volume, Å³": 6.5, "those distances in the perfect crystal, Å": {"Si": [2.39, 2.39], "Ti": [2.56, 2.57, 2.57, 2.57, 2.57, 2.72, 2.76]}, "guest's distance from the site, Å": 0.09, "largest move of a host atom, Å": 0.06, "strain energy of the fixed cell, eV": 0.01, "atoms around the guest (x y z from it, Å)": "Si -0.48 1.83 1.48; Si -0.48 -1.83 1.48; Ti 0.94 0.00 -2.35; Ti -1.34 1.87 -1.11; Ti -1.34 -1.87 -1.11; Ti 1.90 -1.81 0.12; Ti 1.90 1.81 0.12; Ti -2.33 0.00 1.43; Ti 0.94 0.00 2.64; Si -3.13 0.00 -1.03; Si 3.35 0.00 -1.01"}}, "added, as an interstitial": {"solution energy, eV": {"r²SCAN": 3.05, "PBEsol": 3.2, "RPBE": 2.86, "optB86b-vdW": 3.1}, "agreement": "r²SCAN, PBEsol, RPBE and optB86b-vdW put it from 2.86 to 3.20 eV, a spread of 11% of r²SCAN's value.", "in r²SCAN": {"form": "The guest lies off the sites, 1.94 Å from the nearest.", "guest's nearest atoms' distances, Å": {"Si": [2.32, 2.45, 2.45, 2.46], "Ti": [2.36, 2.39, 2.39, 2.45]}, "guest's Bader charge, e": -2.07, "guest's Bader volume, Å³": 20.3, "guest's moment, μB": 0.0, "relaxation volume, Å³": 25.3, "atoms around the guest (x y z from it, Å)": "Si -1.09 0.00 -2.05; Ti -2.27 0.00 0.66; Ti 0.53 -2.11 -0.97; Ti 0.53 2.11 -0.97; Si -0.43 -1.81 1.59; Si -0.43 1.81 1.59; Ti 1.60 0.00 1.85; Si 2.28 0.00 -0.92; Si -1.04 0.00 3.10; Si 2.86 -1.86 0.52; Si 2.86 1.86 0.52", "strain energy of the fixed cell, eV": 0.22}}}, "compared": {"Ti-rich": {"lowest of these sites": {"r²SCAN": "Si site", "PBEsol": "Si site", "RPBE": "Si site", "optB86b-vdW": "Si site"}, "each route's highest saddle over the guest on its lowest site, eV": {"as an interstitial": {"r²SCAN": 5.68, "PBEsol": 5.47, "RPBE": 5.26, "optB86b-vdW": 5.37}, "by Ti vacancies": {"r²SCAN": 8.89, "PBEsol": 8.66, "RPBE": 8.16, "optB86b-vdW": 8.46}, "by Si vacancies": {"r²SCAN": 3.77, "PBEsol": 3.61, "RPBE": 3.45, "optB86b-vdW": 3.63}}, "lowest of these routes": {"r²SCAN": "by Si vacancies", "PBEsol": "by Si vacancies", "RPBE": "by Si vacancies", "optB86b-vdW": "by Si vacancies"}}, "Si-rich": {"lowest of these sites": {"r²SCAN": "Ti site", "PBEsol": "Ti site", "RPBE": "Ti site", "optB86b-vdW": "Ti site"}, "each route's highest saddle over the guest on its lowest site, eV": {"as an interstitial": {"r²SCAN": 4.56, "PBEsol": 4.74, "RPBE": 4.25, "optB86b-vdW": 4.39}, "by Ti vacancies": {"r²SCAN": 4.54, "PBEsol": 4.51, "RPBE": 4.18, "optB86b-vdW": 4.38}, "by Si vacancies": {"r²SCAN": 5.86, "PBEsol": 6.3, "RPBE": 5.4, "optB86b-vdW": 5.73}}, "lowest of these routes": {"r²SCAN": "by Ti vacancies", "PBEsol": "by Ti vacancies", "RPBE": "by Ti vacancies", "optB86b-vdW": "by Ti vacancies"}}}, "notes_on_the_results": {"doubts": ["The route by Si vacancies has doubts, which its own record lists."]}, "run_times": ["r²SCAN relaxation of the perfect supercell, in our DFT code (96 atoms): 67 s on 16 vCPUs (AMD EPYC).", "r²SCAN single points at the full cutoff, on the fine mesh with a search for lower electronic states, and on the coarse mesh, in our DFT code, 6 runs (96 to 97 atoms): 30 to 45 s each on one H100.", "single points in PBEsol, RPBE, optB86b-vdW, in our DFT code, 4 runs (96 to 97 atoms): 14 to 19 s each on one H100.", "relaxations of a reference crystal or molecule in each functional, in our DFT code, 8 runs (1 to 8 atoms): 8 to 177 s each on 8 vCPUs (AMD EPYC, AMD EPYC 9755, Intel Xeon Platinum 8259CL).", "a search for single sites' forms with the learned potential PET-MAD-S 1.6, which only proposes structures, 2 runs (96 atoms): 85 to 95 s each on 4 vCPUs (AMD EPYC).", "r²SCAN relaxations of one site, in our DFT code, 2 runs (96 atoms): 177 to 180 s each on 8 vCPUs (AMD EPYC 9755).", "a search for forms and paths with the learned potential PET-MAD-S 1.6, which only proposes structures (97 atoms): 1,409 s on 8 vCPUs (AMD EPYC).", "a stretch of the search for the lowest path, which is many r²SCAN relaxations and elastic bands, in our DFT code (97 atoms): 144 s on one H100."]}